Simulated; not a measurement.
{"formula": "YB3O6", "space_group": "Ibam", "property": "point defect", "of": {"defect": "Y vacancy"}, "method": {"name": "r²SCAN supercell at one k-point, searched from several starting structures in PBEsol, corrected for its size, and set against HSE06's band edges", "program": "VASP 6.6.1, with our DFT code for the band edges and the permittivity, and pydefect 0.10.1 for the correction", "known_error": "This sort of defect wasn't checked systematically, but donors' levels deeper than 0.1 eV were 0.4 eV from measured ones on average, and anion vacancies' 0.6 eV, and localised holes were up to 0.8 eV too deep; formation energies were 0.5 eV off for Schottky and Frenkel pairs, nearly all in halides, and a like calculation of neutral oxygen vacancies was 0.8 eV off."}, "notes": ["Charges from +3 to −3 were calculated, in a supercell of 80 atoms whose images lie 9.8 Å apart. There, at one mean-value k-point, away from Γ, VASP relaxed 66 defect structures with PBEsol, and then, with r²SCAN, the best at each charge that the defect held. A relaxation stops, often at its first step in the second functional, once it is predicted to gain under 4 meV more in the first or 8 meV in the second, and that gain is counted. One that runs out of steps may have up to 50 meV left. The size correction (after Kumagai and Oba) uses a static permittivity of 7.4 to 8.9 by axis.", "The remaining notes are on the crystal's structure and ground state.", "The gap in r²SCAN is typically 20 to 30% too narrow, by our tests."], "caution": "Some of these results are doubtful; see the notes after them.", "values": {"host_band_gap_eV": 6.93, "stable_charges": [1, -2, -3], "further_charges_may_be_stable": true, "transition_levels": [{"charges": "+1/-2", "above_valence_band_eV": null, "below_conduction_band_eV": null}, {"charges": "-2/-3", "above_valence_band_eV": 2.83, "below_conduction_band_eV": 4.09, "kind": "hole localised at the defect"}], "formation_energy_with_fermi_level_at_valence_band_top_eV": {"+2": 5.46, "+1": 5.18, "0": 7.15, "-1": 8.83, "-2": 9.78, "-3": 12.62}, "formation_energy_with_fermi_level_in_mid_gap_eV": 2.22, "growth_for_these_energies": {"favours_the_defect": "most", "chemical_potentials_from_elements_at_0_K_eV": {"Y": -8.84}, "in_equilibrium_with": ["O₂ gas at 1000 K and 1 bar", "solid YBO₃ from the Materials Project", "solid YB₅O₉ from the Materials Project"]}, "opposite_growth": {"chemical_potentials_from_elements_at_0_K_eV": {"Y": -4.29}, "in_equilibrium_with": ["solid YBO₃ from the Materials Project", "solid YB₅O₉ from the Materials Project", "solid B₆O from the Materials Project"], "adds_to_formation_energy_eV": 4.55}, "unpaired_electrons": {"+1": 0, "-2": 1, "-3": 0}, "capture_of_a_carrier": {"charge_before": -2, "captures": "electron", "zero_phonon_line_eV": 4.09, "relaxation_energy_eV": 1.78, "mean_phonon_energy_meV": 101, "huang_rhys_factor": null, "classical_barrier_to_nonradiative_capture_eV": 0.75, "emission_peak_if_radiative_eV": 2.31, "emission_width_at_300_K_eV": 1.02}}, "structure": {"cell": {"a": 6.062, "b": 8.327, "c": 7.759}, "sites": [["Y", "4a", 0, 0, 0.25], ["B", "4b", 0.5, 0, 0.25], ["B", "8j", 0.1199, 0.3142, 0], ["O", "8j", 0.0664, 0.1588, 0], ["O", "16k", 0.1529, 0.3997, 0.1519]], "relaxed_in": "r²SCAN", "starting_structure": "a calculated one from the Materials Project"}, "ground_state": {"method": "r²SCAN", "program": "our DFT code", "energy_above_hull_meV_per_atom": 0, "magnetic_order": "none"}, "notes_on_the_results": {"notes": ["Aligned by the mean electrostatic potential, HSE06's valence-band top lies 0.90 eV below r²SCAN's, and its conduction-band bottom 0.40 eV above r²SCAN's, whose gap is 5.63 eV with the supercell's settings. Unless it is said below, a deep level stays put while those edges move, so its depth changes by that edge's shift.", "The level (+1/−2) isn't settled, since if the localised hole comes out too deep, it comes out too near the valence band. The crossing (+1/−3) doesn't depend on that, and lies 1.86 eV above the valence-band top. At the level (−2/−3) the hole is localised on a single O (one with 2 B neighbours). Its energy is taken from the orbital that it empties, in the distorted cell with that orbital filled, since r²SCAN would spread it out, and moves with the valence-band top from r²SCAN to HSE06.", "At a charge of −3, its 8 nearest O (at first 2.39 Å away) move about 0.2 Å outwards. At a charge of +1, one O atom nearby moves 1.5 Å towards the site, and then has 2 O at 1.43 to 1.47 Å, while 3 other O atoms move 0.8 to 0.9 Å. At a charge of −2 the defect has the localised hole. 75% of its orbital is on one O, with 11% on another O nearby. The first O's 2 bonds to B, of 1.34 to 1.40 Å, lengthen by between 0.10 and 0.17 Å. The angle between those two bonds opens from 144° to 154°. A bond forms between one B and one O, which close from 2.64 to 1.51 Å.", "At a charge of +3 it or the atoms near it can rearrange, but the best such structure that was found seems to miss being stable by 0.43 eV (which isn't settled) where it comes nearest: one O atom nearby moves 2.5 Å, into the empty site, and then has 1 O at 1.18 Å, while one other O atom moves 2.3 Å towards the site.", "At a charge of −2 the defect can capture an electron from the conduction-band bottom, which frees 4.09 eV. The atoms then move, by 4.2 amu^½ Å in mass-weighted distance, and give 1.78 eV to phonons, so the emission peaks at 2.31 eV. Of that relaxation, 0.38 eV is the correction for the cell's size, mostly for the ions' polarisation beyond it. The motion and its forces are only those within the cell. By the forces that set off that motion, the phonons' mean energy is 101 meV, and so the Huang–Rhys factor is 18. That makes the band 1.00 eV wide at half its height in the cold, and 1.02 eV at 300 K. The two states' parabolas cross 0.75 eV up, which is the classical barrier to capture without light. Any error in HSE06's gap passes into these energies. Stiff modes rule the phonons' mean energy, and far softer ones the atoms' motion, so that Huang–Rhys factor can't be trusted. The electron is taken from its band's edge, though by this method it first traps itself in this crystal, by 0.37 eV, which would lower the zero-phonon line by as much. In our tests in GaN, this method's emission peaks were 0.15 to 0.9 eV too low.", "At a charge of +3, +1 and −1 at least one starting structure didn't settle, or rearranged the whole cell, and is left out. At a charge of −1 or above, the vacancy's holes can bond the anions around it in many ways. So further starting structures brought those anions together, or moved one towards the empty site. The most promising new structures, if any, were also relaxed in r²SCAN, and count where it finds them clearly lower. A still lower one isn't ruled out.", "This method gives each carrier all of its band edge's move from r²SCAN to HSE06, or none of it, though a carrier may really take a part. Carriers that several atoms near the defect share are given none, which may leave the calculated state too low at a charge of +3, +2 and 0. So the energy at a charge of +3 turns on that, and isn't settled.", "By this method a hole also traps itself in the perfect crystal, by 0.52 eV, so no more than the rest of its depth binds it to the defect.", "These numbers aren't settled, and are only for information. With the Fermi level at the valence-band top, the formation energy came out at 5.61 eV at a charge of +3. Counted from the valence-band top, the runs put the level (+1/−2) at 1.53 eV.", "O₂ is taken as no richer than at 1000 K and 1 bar, and all else is at 0 K. With the Fermi level less than 2.72 eV below the conduction-band bottom its energy is below zero, so it would form until it had pushed the Fermi level back.", "The size correction reaches 3.3 eV, so the energy at a charge of −3 is less sure. Only the nearest neighbours are listed, so longer bonds may be left out. HSE06 often makes so wide a gap too narrow, by a few tenths of an eV or, in the widest, by over 2 eV, so levels may lie further from one edge or both than is given, and one just inside the true gap may be missed. The edges' error also passes into the formation energies of charged states, and of those with a shallow or localised carrier.", "Another form of this crystal is 1 meV per atom lower, so this one may be unstable to a distortion that this supercell can't hold.", "The remaining notes are on the crystal's structure and ground state.", "The crystal's relaxation began in space group C2/c with 20 atoms in the primitive cell, and ended within 0.03 Å of the higher symmetry of space group Ibam."]}, "run_times": {"this_property": ["Our DFT code, r²SCAN single point (20 atoms, 45 k-points): 13 s on 4 vCPUs (Intel Xeon).", "Our DFT code, r²SCAN single point (20 atoms, 6×6×6 k-mesh): 7 s on 16 vCPUs (AMD EPYC).", "Our DFT code, HSE06 single point with band energies (20 atoms, 3×3×3 k-mesh, bands at 1 k-point): 21 s on 16 vCPUs (AMD EPYC).", "Our DFT code, r²SCAN single point with band energies (20 atoms, 100 k-points, bands at 4 k-points): 10 s on 4 vCPUs (Intel Xeon).", "Our DFT code, r²SCAN DFPT Γ-point phonons, permittivity and Born charges with their ground state (20 atoms, 45 k-points, further k-points of its own for the field's response): 19 s on 16 vCPUs (AMD EPYC).", "pydefect, finite-size charge corrections, 78 runs: 2 to 10 s each on 4 vCPUs, summing to 3.3 min.", "Its runs, timed or not, include those on the perfect crystal, and any on an element, but not those behind its hull of competing phases."]}}